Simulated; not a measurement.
{"formula": "Cs2SnBr6", "space_group": "Fm-3m", "property": "an insulator's gap by self-consistent GW, with excitons in the screening", "method": {"name": "QSGW with the vertex, starting from the crystal as relaxed in r²SCAN+rVV10", "program": "VASP 6.6.1; our DFT code", "as_run": ["QSGW with the vertex, by VASP on top of our DFT code's G₀W₀, on the structure that r²SCAN+rVV10 relaxed in our DFT code, without spin–orbit coupling or phonons. Starting from HSE06, the levels and orbitals are iterated in both G and the screening, first plainly and then with the attraction between electrons and holes in the screening."], "by_quantity": ["band gap, least direct gap: QSGW with the vertex"], "in_general": "Quasiparticle self-consistent GW, with a vertex that adds the attraction between electrons and holes to its screening, and so removes most of plain QSGW's excess. A like method missed measured gaps by 0.3 eV on average over 101 crystals (Großmann and colleagues, 2025). Spin–orbit coupling and phonons, which both narrow gaps, are left out. Our DFT code calculates the first step and VASP the further cycles. Our own scripts extrapolate the first step in plane waves and k-points, add the cycles' change, corrected for their coarse mesh, and interpolate onto denser bands.", "caveats": ["The vertex's step is from 4 k-points, with 37 filled bands and 67 empty ones. The numerical error is about ±0.26 eV, its largest part from the vertex's bands and cycles."]}, "notes": ["QSGW with the vertex, by VASP on top of our DFT code's G₀W₀, on the structure that r²SCAN+rVV10 relaxed in our DFT code, without spin–orbit coupling or phonons. Starting from HSE06, the levels and orbitals are iterated in both G and the screening, first plainly and then with the attraction between electrons and holes in the screening.", "The attraction between electrons and holes makes the electrons screen more strongly, and that is what narrows the gap."], "structure": {"cell": {"a": 10.778}, "sites": [["Cs", "8c", 0.25, 0.25, 0.25], ["Sn", "4a", 0, 0, 0], ["Br", "24e", 0.2434, 0, 0]], "relaxed_in": "r²SCAN+rVV10", "starting_structure": "a calculated one from the Materials Project"}, "values": {"band_gap_by_QSGW_with_the_vertex_in_eV": 3.85, "least_direct_gap_by_QSGW_with_the_vertex_in_eV": 3.89}, "notes_on_the_results": {"notes": ["Band gap by QSGW with the vertex: 3.85 eV, indirect, from a point near k = (0.33, 0, 0) to Γ. At their nearest, the two edges' k-points lie 0.19 Å⁻¹ apart. The least direct gap is 3.89 eV, at Γ. Other k-points, in another valley or along a flat band, lie so near an edge in energy that whether the gap is direct is too close to tell. Taken at face value, the valence band is 0.05 eV lower at X than at a point near k = (0.33, 0, 0). Here k is in the reciprocal axes of the conventional cell.", "Between the two edge states HSE06 gives a gap of 2.35 eV, one step of GW from it gives 3.80, QSGW gives 4.34 and QSGW with the vertex gives 3.85.", "Spin–orbit coupling narrows r²SCAN's gap by 0.09 eV, which isn't included."], "on_the_method": {"uncertainty_of_the_calculation": {"band gap": "0.26 eV"}}}, "run_times": {"this_calculation": ["Our DFT code, G₀W₀@HSE06 quasiparticle energies with their ground state, 2 runs (9 atoms, 748 bands, 100 eV screening cutoff): 61 s (2×2×2 k-mesh) and 70 s (16 k-points) on 4 vCPUs (AMD EPYC).", "Our DFT code, G₀W₀@r²SCAN quasiparticle energies with their ground state, 3 runs (9 atoms, 1 k-point): from 10 s (748 bands, 100 eV screening cutoff) to 53 s (1,577 bands, 165 eV screening cutoff) on 4 vCPUs (AMD EPYC), summing to 97 s.", "Our DFT code, G₀W₀@r²SCAN quasiparticle energies with their ground state (9 atoms, 1 k-point, 3,050 bands, 260 eV screening cutoff): 41 s on 16 vCPUs (Intel Xeon).", "Our DFT code, r²SCAN+rVV10 single point with band energies (9 atoms, 3×3×3 k-mesh, bands at 1 k-point): 5 s on 4 vCPUs (AMD EPYC).", "Our DFT code, r²SCAN single point, 2 runs (9 atoms): 5 s (5×5×5 k-mesh) and 6 s (3×3×3 k-mesh) on 4 vCPUs (AMD EPYC).", "Our DFT code, r²SCAN single point with band energies, 2 runs (9 atoms, 3×3×3 k-mesh): 4 s (bands at 2 k-points) and 7 s (bands at 20 k-points) on 4 vCPUs (AMD EPYC).", "Our DFT code, r²SCAN+SOC single point with band energies (9 atoms, 3×3×3 k-mesh, with a search for the band edges over many further k-points): 6 s on 16 vCPUs (AMD EPYC)."]}}